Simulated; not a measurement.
{"formula": "Sr2CaPbBr8", "space_group": "P2/m", "property": "relaxed structure and formation energy", "method": {"name": "r²SCAN+rVV10", "program": "dft"}, "notes": ["A learned potential took the relaxation's first steps, and DFT finished it. No distortion of lower symmetry was looked for, except any that an order of spins or orbitals brings, so the crystal may be unstable against one.", "The values with spin–orbit coupling rest on a further run, with no atom moved. All the others leave it out. In our tests on four compounds of Pb, formation energies lay 0.12 eV per atom below measured enthalpies on average without the coupling, and 0.03 below with it.", "The hull is built from a list of measured and predicted phases of these elements, in the same method. Most of those were relaxed by a learned potential and then loosely by DFT, which in a few left the potential's cell as it was.", "Without spin–orbit coupling, which lowers free atoms of Tl, Pb, Bi and Po, the cohesive energy is too high.", "A label such as Br1 counts that element's sites, in the structure's order.", "Our list of phases has no other structure of this formula, so none was compared.", "Without spin–orbit coupling, the gap in r²SCAN+rVV10 of a halide of Tl or Pb is typically about 10% too narrow.", "With spin–orbit coupling a gap in r²SCAN+rVV10 is usually too narrow, so it needn't be nearer the real one than the gap without."], "structure": {"cell": {"a": 6.725, "b": 9.02, "c": 7.035, "beta": 90.22}, "sites": [["Sr", "2i", 0, 0.2464, 0], ["Ca", "1g", 0.5, 0, 0.5], ["Pb", "1h", 0.5, 0.5, 0.5], ["Br", "2m", 0.2568, 0, 0.159], ["Br", "2n", 0.2522, 0.5, 0.1441], ["Br", "4o", 0.257, 0.2401, 0.6447]], "relaxed_in": "r²SCAN+rVV10", "before_relaxation": {"source": "a calculated one from the Alexandria database", "space_group": "P2/m", "cell": {"a": 6.878, "b": 9.185, "c": 7.173, "beta": 90.25}, "sites": [["Sr", "2i", 0, 0.2461, 0], ["Ca", "1g", 0.5, 0, 0.5], ["Pb", "1h", 0.5, 0.5, 0.5], ["Br", "2m", 0.2422, 0, 0.1704], ["Br", "2n", 0.2384, 0.5, 0.1556], ["Br", "4o", 0.2706, 0.2404, 0.6558]]}}, "values": {"formation_energy_eV_per_atom": -2.008, "energy_above_hull_meV_per_atom": 42, "cohesive_energy_eV_per_atom": 3.76, "band_gap_eV": 4.06, "gap_is_direct": false, "least_direct_gap_eV": 4.31, "density_g_per_cm3": 4.13, "volume_Å3_per_atom": 35.56, "magnetic_order": "none", "formation_energy_with_spin_orbit_eV_per_atom": -1.981, "band_gap_with_spin_orbit_eV": 3.34, "least_direct_gap_with_spin_orbit_eV": 3.42, "dimensions_of_bonding": 3, "is_polar": false, "nearest_neighbours_Å": {"Ca–Br": 2.9, "Pb–Br": 3.0, "Sr–Br": 3.02}, "neighbours": {"Sr": "6 Br (2 at 3.02, 2 at 3.03 and 2 at 3.05 Å) [SrBr₆ octahedron, angles 82 to 97°]", "Ca": "6 Br at 2.90 Å [CaBr₆ octahedron, angles 83 to 97°]", "Pb": "6 Br (2 at 3.00 and 4 at 3.04 Å) [PbBr₆ octahedron, angles 79 to 101°]", "Br1": "1 Ca at 2.90 Å and 2 Sr at 3.03 Å", "Br2": "1 Pb at 3.00 Å and 2 Sr at 3.02 Å", "Br3": "1 Ca at 2.90 Å, 1 Pb at 3.04 Å and 1 Sr at 3.05 Å"}, "lowest_mixture_of_other_formulas": [{"formula": "SrBr2", "space_group": "P4/n", "share_of_atoms": 0.5, "formation_energy_eV_per_atom": -2.424, "structure_is_from": "the Materials Project"}, {"formula": "PbBr2", "space_group": "Pnma", "share_of_atoms": 0.25, "formation_energy_eV_per_atom": -1.055, "structure_is_from": "the Materials Project"}, {"formula": "CaBr2", "space_group": "R-3m", "share_of_atoms": 0.25, "formation_energy_eV_per_atom": -2.298, "structure_is_from": "Alexandria"}], "energy_above_that_mixture_meV_per_atom": 42}, "notes_on_the_results": {"notes": ["Through its 6 Br, Sr shares edges with 2 Sr, and corners with 4 Ca and 4 Pb. Through its 6 Br, Ca shares edges with 2 Pb, and corners with 8 Sr. Through its 6 Br, Pb shares edges with 2 Ca, and corners with 8 Sr.", "The formation energy is relative to fcc Sr (ferromagnetic in r²SCAN+rVV10, unlike the real metal; the moments lower that metal by about 8 meV per Sr atom), fcc Ca, fcc Pb and solid Br₂.", "The CaBr₂ in the mixture lies 7 meV per atom below a measured form, which is in space group Pnnm (COD 4031227).", "No moments survive from a start with parallel spins.", "The band gap is indirect, from the zone-boundary point k = (0.5, 0.5, 0) to the zone-boundary point k = (0.5, 0, 0). The least direct gap lies at the zone-boundary point k = (0.5, 0, 0). Here k is in the reciprocal axes of the conventional cell."], "on_the_method": {"known_error": "On compounds with a large volume per atom in our tests, it missed measured formation enthalpies by 0.06 eV per atom and volumes by 1.7% on average. Its competing phases and elements may have used any of our builds. Put on one zero, their energies agreed within 0.13 meV per atom in nine of ten, but about one magnetic run in fifty ended in another state."}}, "run_times": {"relaxation_and_ground_state": ["The learned potential PET-MAD, first guess at the structure, which DFT may not use (12 atoms): 13 s on 4 vCPUs (AMD EPYC).", "r²SCAN+rVV10 single point, 2 runs (12 atoms): 11 s (16 k-points) and 27 s (24 k-points, spin-polarised) on 4 vCPUs (Intel Xeon).", "r²SCAN+rVV10 relaxation, 2 runs (12 atoms): 13 s (24 k-points, 6 steps) and 19 s (96 k-points, 2 steps) on 16 vCPUs (Intel Xeon).", "r²SCAN+rVV10 single point with band energies, 2 runs (12 atoms, 24 k-points): 4 s (bands at 43 k-points) and 15 s (bands at 71 k-points) on 16 vCPUs.", "r²SCAN+rVV10+SOC single point with band energies, 2 runs (12 atoms, 16 k-points): 6 s (bands at 12 k-points) and 20 s (with a search for the band edges over many further k-points) on 16 vCPUs.", "Together these used 24 vCPU-minutes."]}}